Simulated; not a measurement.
{"material": "amorphous Ge₅₆Ti₄₄ oxide", "family": "optical oxide films and glasses", "design": {"base": "Ge", "second": "Ti", "second_percent": 44, "third": null, "third_percent": 0, "fourth": null, "fourth_percent": 0}, "nominal_atomic_percent": {"Ge": 18.67, "O": 66.67, "Ti": 14.67}, "method": "The learned potential PET-MAD-S 1.6 cooled 6 melts of about 102 atoms (starting temperature 3200 to 3900 K) at 70 to 86 K/ps, with its pressure corrected to DFT's, to 45% of their starting temperature, and then to 300 K in a few ps. r²SCAN+rVV10 then relaxed each glass's atoms and volume at 0 K. Springs kept the hot anions from pairing. So fast a quench leaves more disorder than a real glass has, and the composition may really crystallise or unmix. VASP then calculated the cells in r²SCAN+rVV10 at one k-point, without spin. A cell counts as relaxed if no force is over 0.15 eV/Å. A learned potential proposes how the ions follow a strain or a field, and directions in which it slides are pinned. That can leave one cell's modulus a fifth too high. The moduli are Voigt's averages, an upper bound. Neighbours are counted within 1.32 times the cation's usual distance to its three nearest anions, and their means are over the cations. The mean bond length averages each kind of bond's median. The formation energy is from the elements' crystals and molecules, whose runs had their own cutoff and k-meshes, with no correction. The electrons' responses are plain r²SCAN's. The spectrum is of independent electrons on a finer mesh, with the empty bands raised by HSE06's shift. Tauc's line is fitted where α is 30,000 to 200,000 per cm, and no gap is given where it ends well below the cells' lowest transitions. The index is at 633 nm, from ε∞ in a finite field, with that spectrum's dispersion.", "check_against_measurements": {"summary": "Against measurements on dense films and bulk glasses of oxides and oxynitrides, this method's mean error, and its root-mean-square error in a change, were: density 1% low and 5% (45 cases); Young's modulus 18% low and 21% (29 cases); index 1% high and 3% (34 cases); dielectric constant κ 3% low and 37% (76 cases); Tauc gap 13% low and 23% (31 cases, and 1 with no value). Over amorphous materials of all sorts, they were 1% high and 2% for 50 bond lengths, and 1% high and 13% for 53 coordination numbers. No formation energy or thermal conductivity was compared.", "properties": {"density": {"bar": "met", "least_change_taken_as_resolved": "12%"}, "Young's modulus": {"bar": "missed, with an error in a change of 21% (23% among films), against a bar of 11% and 64% for predicting no change", "least_change_taken_as_resolved": "26%"}, "refractive index": {"bar": "missed, with an error in a change of 4.1% among films, against a bar of 3.5% and 19% for predicting no change", "least_change_taken_as_resolved": "7%"}, "dielectric constant κ": {"bar": "missed, with an error in a change of 37% (45% among films), against a bar of 15% and 90% for predicting no change", "least_change_taken_as_resolved": "57%"}, "Tauc gap": {"bar": "missed, with an error in a change of 23%, against a bar of 9% and 39% for predicting no change", "least_change_taken_as_resolved": "26%"}, "mean bond length": {"bar": "missed, with an error in a change of 2.7% among films, against a bar of 2% and 22% for predicting no change", "least_change_taken_as_resolved": "4%"}, "mean coordination number": {"bar": "missed, with an error in a change of 13% (15% among films), against a bar of 10% and 69% for predicting no change", "least_change_taken_as_resolved": "17%"}}}, "density_g_per_cm3": {"mean": 3.822, "standard_error": 0.034, "cells": 6}, "youngs_modulus_gpa": {"mean": 69.143, "standard_error": 3.86, "cells": 6}, "refractive_index": {"mean": 1.928, "standard_error": 0.012, "cells": 4}, "static_dielectric_constant": {"mean": 10.857, "standard_error": 0.29, "cells": 4}, "tauc_gap_ev": {"mean": 4.585, "standard_error": 0.062, "cells": 4}, "mean_coordination": {"mean": 4.588, "standard_error": 0.041, "cells": 6}, "mean_bond_length_angstrom": {"mean": 1.82, "standard_error": 0.003, "cells": 6}, "formation_energy_ev_per_atom": {"mean": -2.391, "standard_error": 0.004, "cells": 6}, "reuss_lower_bound_on_youngs_modulus_gpa": 61.58, "neighbours": {"Ge": {"O": {"number": 4.167, "median_distance_angstrom": 1.757}}, "O": {"Ge": {"number": 1.164, "median_distance_angstrom": 1.757}, "Ti": {"number": 1.13, "median_distance_angstrom": 1.884}}, "Ti": {"O": {"number": 5.122, "median_distance_angstrom": 1.884}}}, "spectrum": {"note": "Near and below the gap it includes the defect states that so fast a quench leaves.", "photon_energy_ev": [3.6, 4.1, 4.6, 5.1, 5.6, 6.1, 6.6, 7.1, 7.6], "epsilon_2": [0.0, 0.0, 0.05, 0.722, 2.443, 3.495, 3.555, 3.394, 3.46]}, "notes_on_the_results": {"remarks": ["HSE06's highest filled and lowest empty levels at Γ, which may be a defect's, lie 4.81, 4.23, 4.44, 4.47 eV apart in the cells. It puts the six levels on each side of the gap 1.27 eV further apart, on average, than r²SCAN does.", "Tauc's line is fitted to the cells' mean r²SCAN spectrum of independent electrons, raised by that much, where α is 30,000 to 200,000 cm⁻¹. α first reaches 10,000 cm⁻¹ at 4.75 eV and 100,000 cm⁻¹ at 5.20 eV.", "The cells' own indices are 1.909, 1.961, 1.914, 1.929, and those cells' mean density is 3.804 g/cm³."]}, "run_times": ["melt and quench on the learned potential PET-MAD-S 1.6 (with VASP's single points, to correct its pressure), 6 runs (102 atoms): 5,621 to 11,117 s each on 4 vCPUs (AMD EPYC, Intel Xeon).", "r²SCAN+rVV10 relaxation in VASP, 6 runs (102 atoms): 850 to 3,802 s each on 16 vCPUs (AMD EPYC, Intel Xeon).", "r²SCAN response to a field in VASP, 4 runs (102 atoms): 1,979 to 2,635 s each on 16 vCPUs (AMD EPYC, Intel Xeon).", "r²SCAN+rVV10 force constants in VASP, 4 runs (102 atoms): 1,360 to 2,421 s each on 16 vCPUs (AMD EPYC, Intel Xeon).", "r²SCAN+rVV10 elastic constants in VASP, 6 runs (102 atoms): 1,976 to 6,214 s each on 16 vCPUs (AMD EPYC, Intel Xeon).", "HSE06 levels in VASP, 4 runs (102 atoms): 368 to 459 s each on 16 vCPUs (AMD EPYC).", "r²SCAN optical spectrum in VASP, 4 runs (102 atoms): 670 to 1,221 s each on 16 vCPUs (AMD EPYC, Intel Xeon)."]}